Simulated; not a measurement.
{"material": "amorphous Ta₆₀Si₄₀ oxide", "family": "amorphous high-κ oxides", "design": {"base": "Ta", "second": "Si", "second_percent": 40, "third": null, "third_percent": 0, "fourth": null, "fourth_percent": 0, "nitrogen": 0}, "nominal_atomic_percent": {"O": 69.7, "Si": 12.12, "Ta": 18.18}, "method": "One cell of this glass, which learned potentials quenched from the melt and DFT then relaxed. One cell's values scatter about the glass's. Springs kept the hot anions from pairing. So fast a quench leaves more disorder than a real glass has, and the composition may really crystallise or unmix. VASP then calculated the cells in r²SCAN+rVV10 at one k-point, without spin. A cell counts as relaxed if no force is over 0.15 eV/Å. A learned potential proposes how the ions follow a strain or a field, and directions in which it slides are pinned. That can leave one cell's modulus a fifth too high. The moduli are Voigt's averages, an upper bound. Neighbours are counted within 1.32 times the cation's usual distance to its three nearest anions, and their means are over the cations. The mean bond length averages each kind of bond's median. The formation energy is from the elements' crystals and molecules, whose runs had their own cutoff and k-meshes, with no correction. The electrons' responses are plain r²SCAN's. The spectrum is of independent electrons on a finer mesh, with the empty bands raised by HSE06's shift. Tauc's line is fitted where α is 30,000 to 200,000 per cm, and no gap is given where it ends well below the cells' lowest transitions. The index is at 633 nm, from ε∞ in a finite field, with that spectrum's dispersion.", "check_against_measurements": {"summary": "Against measurements on dense films and bulk glasses of oxides and oxynitrides, this method's mean error, and its root-mean-square error in a change, were: density 1% low and 5% (45 cases); Young's modulus 18% low and 21% (29 cases); index 1% high and 3% (34 cases); dielectric constant κ 3% low and 37% (76 cases); Tauc gap 13% low and 23% (31 cases, and 1 with no value). Over amorphous materials of all sorts, they were 1% high and 2% for 50 bond lengths, and 1% high and 13% for 53 coordination numbers. No formation energy or thermal conductivity was compared.", "properties": {"density": {"bar": "met", "least_change_taken_as_resolved": "12%"}, "Young's modulus": {"bar": "missed, with an error in a change of 21% (23% among films), against a bar of 11% and 64% for predicting no change", "least_change_taken_as_resolved": "26%"}, "refractive index": {"bar": "missed, with an error in a change of 4.1% among films, against a bar of 3.5% and 19% for predicting no change", "least_change_taken_as_resolved": "7%"}, "dielectric constant κ": {"bar": "missed, with an error in a change of 37% (45% among films), against a bar of 15% and 90% for predicting no change", "least_change_taken_as_resolved": "57%"}, "Tauc gap": {"bar": "missed, with an error in a change of 23%, against a bar of 9% and 39% for predicting no change", "least_change_taken_as_resolved": "26%"}, "mean bond length": {"bar": "missed, with an error in a change of 2.7% among films, against a bar of 2% and 22% for predicting no change", "least_change_taken_as_resolved": "4%"}, "mean coordination number": {"bar": "missed, with an error in a change of 13% (15% among films), against a bar of 10% and 69% for predicting no change", "least_change_taken_as_resolved": "17%"}}}, "atoms_in_the_cell": {"O": 69, "Si": 12, "Ta": 18}, "density_g_per_cm3": 5.429, "youngs_modulus_gpa": 83.48, "mean_coordination": 5.0, "mean_bond_length_angstrom": 1.836, "formation_energy_ev_per_atom": -2.978, "static_dielectric_constant": 10.985, "refractive_index": 1.848, "tauc_gap_ev": 4.692, "bulk_modulus_gpa": 53.231, "shear_modulus_gpa": 33.699, "electronic_dielectric_constant": 3.304, "hse06_gap_between_levels_at_gamma_ev": 4.496, "failures": [], "structure_from_the_learned_potential": {"cubic_cell_side_angstrom": 11.358, "positions_angstrom": {"O": [[6.063, 6.798, 11.167], [4.081, 7.575, 4.698], [6.36, 10.518, 10.049], [6.944, 4.754, 4.578], [9.596, 5.751, 8.882], [3.543, 7.709, 2.106], [8.357, 10.252, 6.882], [10.691, 11.333, 7.934], [4.607, 4.631, 0.624], [9.049, 6.436, 3.89], [4.134, 1.104, 6.118], [5.967, 0.222, 7.782], [0.599, 11.357, 1.578], [7.194, 6.509, 6.464], [4.689, 9.178, 0.35], [11.159, 3.845, 7.815], [2.628, 9.587, 8.997], [0.769, 11.031, 10.367], [5.037, 1.416, 0.229], [1.932, 6.081, 8.683], [5.984, 6.923, 3.217], [10.437, 1.965, 5.916], [1.624, 2.574, 5.352], [3.219, 0.9, 8.844], [3.652, 0.408, 2.673], [1.784, 11.228, 6.543], [2.93, 7.812, 6.978], [10.664, 5.443, 1.929], [4.346, 5.845, 9.238], [7.415, 4.263, 11.232], [5.893, 3.121, 2.742], [4.716, 3.392, 9.633], [7.398, 8.595, 4.938], [6.327, 11.057, 5.321], [8.961, 10.696, 9.983], [6.93, 5.4, 8.93], [7.544, 8.11, 9.102], [7.43, 1.664, 10.062], [2.068, 4.788, 1.238], [1.035, 1.608, 8.112], [0.336, 9.183, 8.169], [1.191, 0.466, 4.039], [2.255, 3.359, 10.169], [9.524, 7.816, 7.122], [3.857, 5.359, 3.117], [9.682, 3.06, 9.518], [8.631, 10.736, 4.255], [8.596, 1.428, 7.802], [10.292, 2.93, 0.636], [11.147, 9.904, 5.434], [4.969, 8.299, 9.089], [2.408, 1.338, 0.329], [8.394, 4.271, 2.57], [10.152, 1.419, 3.228], [2.877, 7.475, 10.813], [4.373, 9.816, 6.32], [10.527, 4.17, 4.164], [0.888, 2.781, 2.482], [3.463, 2.819, 2.227], [3.114, 3.58, 7.344], [7.886, 1.927, 1.367], [10.623, 9.375, 0.279], [7.846, 2.168, 4.08], [1.973, 9.4, 0.819], [2.268, 9.39, 4.789], [8.951, 10.965, 1.376], [6.431, 0.282, 2.654], [7.886, 8.883, 0.243], [0.03, 4.843, 10.492]], "Si": [[9.085, 9.96, 0.108], [4.348, 6.907, 3.248], [10.507, 4.474, 9.151], [3.278, 8.439, 0.686], [1.253, 10.597, 5.11], [7.247, 3.553, 3.538], [7.641, 10.133, 5.373], [0.642, 10.223, 0.43], [5.165, 11.224, 6.427], [3.552, 4.413, 1.832], [3.419, 8.654, 5.701], [9.636, 5.108, 3.16]], "Ta": [[11.27, 2.434, 4.274], [8.396, 0.661, 2.877], [5.153, 1.478, 2.092], [0.282, 4.23, 0.894], [3.644, 1.951, 10.315], [3.221, 7.745, 8.906], [1.289, 10.858, 8.593], [6.209, 8.735, 10.592], [5.807, 5.129, 10.489], [8.471, 2.772, 11.225], [2.962, 4.591, 8.916], [2.519, 1.861, 6.792], [10.383, 1.956, 7.775], [1.978, 1.18, 2.146], [7.527, 0.194, 8.921], [8.091, 6.681, 8.136], [7.291, 6.694, 4.592], [10.23, 9.511, 7.037]]}}, "structure_relaxed_by_dft": {"cubic_cell_side_angstrom": 11.284, "positions_angstrom": {"O": [[6.083, 6.754, 11.083], [4.1, 7.474, 4.718], [6.336, 10.468, 9.97], [6.98, 4.714, 4.678], [9.517, 5.74, 8.863], [3.489, 7.656, 2.148], [8.276, 10.211, 6.823], [10.618, 11.281, 7.859], [4.62, 4.625, 0.635], [8.996, 6.435, 3.869], [4.107, 1.13, 6.043], [5.908, 0.199, 7.717], [0.598, 0.051, 1.594], [7.048, 6.578, 6.445], [4.652, 9.137, 0.411], [11.04, 3.851, 7.737], [2.599, 9.539, 9.024], [0.677, 10.989, 10.301], [5.065, 1.381, 0.187], [1.886, 6.043, 8.696], [5.943, 6.804, 3.164], [10.372, 1.941, 5.844], [1.63, 2.593, 5.276], [3.175, 0.852, 8.734], [3.749, 0.401, 2.621], [1.77, 11.168, 6.5], [2.895, 7.763, 6.966], [10.579, 5.417, 1.893], [4.309, 5.825, 9.191], [7.4, 4.176, 11.078], [5.759, 3.113, 2.946], [4.689, 3.371, 9.575], [7.323, 8.578, 4.847], [6.293, 11.046, 5.25], [8.949, 10.437, 9.757], [6.87, 5.349, 8.814], [7.506, 8.074, 9.091], [7.503, 1.494, 10.021], [2.052, 4.79, 1.208], [1.017, 1.642, 8.053], [0.362, 9.13, 8.094], [1.248, 0.463, 3.996], [2.257, 3.279, 10.171], [9.449, 7.76, 7.031], [3.789, 5.283, 3.126], [9.606, 3.019, 9.472], [8.612, 10.669, 4.165], [8.482, 1.461, 7.704], [10.162, 2.87, 0.707], [11.069, 9.854, 5.368], [4.93, 8.27, 9.068], [2.456, 1.173, 0.293], [8.29, 4.259, 2.565], [10.114, 1.39, 3.161], [2.854, 7.409, 10.799], [4.361, 9.748, 6.261], [10.443, 4.15, 4.127], [0.922, 2.778, 2.435], [3.46, 2.767, 2.102], [3.077, 3.6, 7.304], [7.486, 1.992, 1.434], [10.534, 9.321, 0.349], [7.835, 2.129, 4.06], [1.948, 9.371, 0.831], [2.265, 9.297, 4.749], [8.91, 11.177, 1.104], [6.425, 0.122, 2.653], [7.815, 8.9, 0.33], [0.035, 4.756, 10.432]], "Si": [[9.032, 9.928, 0.053], [4.307, 6.82, 3.251], [10.408, 4.445, 9.106], [3.236, 8.396, 0.733], [1.265, 10.52, 5.066], [7.192, 3.533, 3.595], [7.59, 10.103, 5.283], [0.615, 10.198, 0.458], [5.121, 11.169, 6.347], [3.528, 4.378, 1.799], [3.407, 8.573, 5.678], [9.552, 5.101, 3.129]], "Ta": [[11.213, 2.426, 4.219], [8.348, 0.679, 2.802], [5.294, 1.467, 2.058], [0.284, 4.164, 0.916], [3.651, 1.869, 10.246], [3.177, 7.697, 8.894], [1.295, 10.828, 8.557], [6.155, 8.701, 10.574], [5.793, 5.084, 10.389], [8.388, 2.649, 11.199], [2.929, 4.548, 8.915], [2.5, 1.882, 6.741], [10.278, 1.967, 7.713], [2.065, 1.16, 2.146], [7.527, 0.081, 8.75], [8.025, 6.673, 8.079], [7.227, 6.666, 4.571], [10.18, 9.453, 6.986]]}}, "run_times": ["melt and quench on the learned potential PET-MAD-S 1.6 (with VASP's single points, to correct its pressure), 6 runs (99 atoms): 3,729 to 8,438 s each on 4 vCPUs (AMD EPYC, Intel Xeon).", "r²SCAN+rVV10 relaxation in VASP, 6 runs (99 atoms): 562 to 2,237 s each on 16 vCPUs (AMD EPYC, Intel Xeon).", "r²SCAN response to a field in VASP, 4 runs (99 atoms): 1,339 to 2,831 s each on 16 vCPUs (AMD EPYC, Intel Xeon).", "r²SCAN+rVV10 force constants in VASP, 4 runs (99 atoms): 533 to 773 s each on 16 vCPUs (AMD EPYC, Intel Xeon).", "r²SCAN+rVV10 elastic constants in VASP, 6 runs (99 atoms): 892 to 1,198 s each on 16 vCPUs (AMD EPYC, Intel Xeon).", "HSE06 levels in VASP, 4 runs (99 atoms): 165 to 255 s each on 16 vCPUs (AMD EPYC).", "r²SCAN optical spectrum in VASP, 4 runs (99 atoms): 535 to 929 s each on 16 vCPUs (AMD EPYC, Intel Xeon).", "r²SCAN response to a field in VASP (again, by damped steps, as the Born charges had missed their sum rule), 3 runs (99 atoms): 1,519 to 4,084 s each on 16 vCPUs (AMD EPYC, Intel Xeon)."]}